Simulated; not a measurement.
{"formula": "BaRhPdSb2", "space_group": "P4/nmm", "property": "Mössbauer parameters", "of": {"nucleus": "121Sb"}, "method": {"name": "r²SCAN", "program": "dft", "known_error": "In our tests its isomer shifts missed 16 measured ones by 0.5 mm/s on average, and its quadrupole couplings missed 83 measured ones of various elements, three of them Sb's, by 10% in the median."}, "notes": ["The parameters are for atoms at rest. Velocities are for the γ ray of 37.13 keV. The coupling is eQVzz, for the ground level's tabulated quadrupole moment Q of −543 mb (Stone, IAEA, INDC(NDS)-0833, 2021). A site's number counts its element's sites in the structure's order.", "The isomer shift is against InSb, from the density at the nucleus by a straight line that is fitted to the measured shifts of 16 sites. In our tests that line put InSb itself at +0.47 mm/s, and not at zero. How well it ranks similar crystals hasn't been tested.", "Spin–orbit coupling is left out, which can move the gradients at and beside Sb. In our tests it moved some heavy elements' by next to nothing, and Bi's in Bi₂Se₃ by over half."], "caution": "Some of these results are doubtful; see the notes after them.", "values": {"sites": {"Sb1": {"isomer_shift_mm_per_s": -0.71, "quadrupole_coupling_mm_per_s": 11.29, "Vzz_1e21_V_per_m2": -25.8, "asymmetry": 0, "Vzz_axis": "along c"}, "Sb2": {"isomer_shift_mm_per_s": 1.48, "quadrupole_coupling_mm_per_s": 0.09, "Vzz_1e21_V_per_m2": -0.199, "asymmetry": 0, "Vzz_axis": "along c (towards a neighbouring Pd)"}}, "mean_isomer_shift_mm_per_s": 0.38}, "structure": {"origin_choice": 2, "cell": {"a": 4.697, "c": 10.887}, "sites": [["Ba", "2c", 0.25, 0.25, 0.2471], ["Rh", "2a", 0.75, 0.25, 0], ["Pd", "2c", 0.25, 0.25, 0.6294], ["Sb", "2b", 0.75, 0.25, 0.5], ["Sb", "2c", 0.25, 0.25, 0.8844]], "relaxed_in": "r²SCAN", "starting_structure": "a calculated one from the Open Quantum Materials Database"}, "ground_state": {"method": "r²SCAN", "program": "dft", "energy_above_hull_meV_per_atom": 32, "magnetic_order": "none"}, "notes_on_the_results": {"notes": ["At Sb2, a coarser mesh of k-points changes the quadrupole coupling by 0.01 mm/s.", "By Löwdin's projections, Sb1's valence shell holds 1.63 s and 3.36 p electrons, of which the p orbital along the axis of Vzz holds 1.29 electrons, and the two across it 1.04 each on average; Sb2's valence shell holds 1.51 s and 3.41 p electrons, of which the p orbital along the axis of Vzz holds 1.16 electrons, and the two across it 1.12 each on average. These counts move charge from anions to cations, so they compare only between sites with like neighbours, and to about 0.03 electron. In our tests such counts followed large changes of a gradient, but not always those of about 10%. In a few test crystals an s electron was worth about −19 mm/s of shift, and a p electron +1.", "The remaining notes are on the crystal's structure and ground state.", "Another structure of this formula, one from OQMD in space group P4/nmm too but with its atoms arranged differently, lies 31 meV per atom below the crystal."]}, "run_times": {"this_property": ["r²SCAN single point with electric field gradients (10 atoms, 1,620 k-points): 18 s on 16 vCPUs (AMD EPYC).", "r²SCAN single point with electric field gradients (10 atoms, 768 k-points): 32 s on 4 vCPUs (AMD EPYC).", "r²SCAN single point (10 atoms, 384 k-points): 26 s on 4 vCPUs (AMD EPYC).", "Together these used 8.7 vCPU-minutes."]}}